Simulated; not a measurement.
{"formula": "NH4GdP4O12", "space_group": "C2/c", "property": "band gap", "method": {"name": "HSE06, without phonons or spin–orbit coupling", "program": "dft"}, "notes": ["HSE06 with spin–orbit coupling isn't set up here for magnets.", "The remaining notes are on the crystal's structure and ground state.", "r²SCAN can choose the wrong magnetic order, or give one to a crystal that really has none."], "caution": "The crystal's structure or ground state is in some doubt; see the notes after the results.", "values": {"band_gap_eV": 7.52, "gap_type": "direct", "valence_top_at": "Γ", "conduction_bottom_at": "Γ", "least_direct_gap_eV": 7.52, "band_gap_with_spin_orbit_eV": null}, "structure": {"cell": {"a": 7.851, "b": 12.494, "c": 10.505, "beta": 110.31}, "sites": [["N", "4e", 0, 0.1804, 0.25], ["H", "8f", 0.0574, 0.1306, 0.3321], ["H", "8f", 0.0985, 0.2271, 0.2344], ["Gd", "4e", 0, 0.8801, 0.25], ["P", "8f", 0.0403, 0.3297, 0.9974], ["P", "8f", 0.2172, 0.4784, 0.437], ["O", "8f", 0.0559, 0.2441, 0.5998], ["O", "8f", 0.0689, 0.4281, 0.9104], ["O", "8f", 0.1001, 0.3737, 0.4347], ["O", "8f", 0.1453, 0.0079, 0.424], ["O", "8f", 0.2087, 0.3021, 0.1128], ["O", "8f", 0.2238, 0.0283, 0.682]], "relaxed_in": "r²SCAN", "starting_structure": "a measured one from the Crystallography Open Database"}, "ground_state": {"method": "r²SCAN", "program": "dft", "energy_above_hull_meV_per_atom": 0, "band_gap_eV": 5.13, "magnetic_order": "ferromagnetic", "kind_of_order_is_decided_in_this_method": false}, "notes_on_the_results": {"notes": ["Both edges belong to the majority spin.", "The remaining notes are on the crystal's structure and ground state.", "The magnetic order is undecided, since the lowest states are too close to rank with confidence."], "on_the_method": {"known_error": "In our tests on 19 crystals other than halides to which it gave over 6 eV, HSE06 missed the measured gap, mostly an edge of absorption, by 0.65 eV on average, and was usually too narrow."}}, "run_times": {"this_property": ["HSE06 single point with band energies (44 atoms, 12 k-points, bands at 6 k-points, spin-polarised): 66 s on 16 vCPUs (AMD EPYC)."]}}